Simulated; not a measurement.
{"formula": "Na3HfV2Se6", "space_group": "C2/m", "property": "refractive index and optical absorption", "method": {"name": "r²SCAN by independent particles, moved to HSE06's gap, without excitons, local fields, phonons or spin–orbit coupling", "program": "dft", "known_error": "We have no test on magnets, and in our tests on 54 other crystals with direct gaps over 1.2 eV, it missed the refractive index measured below the gap by 3% on average."}, "notes": ["HSE06 can open a false gap in a magnetic chalcogenide, pnictide or intermetallic compound of V, Cr, Fe, Co or Ni that is really a metal, or make a real gap far too wide: in one of our tests three times the measured one.", "The onsets share the error of HSE06's gap. In our tests on 44 magnetic insulators of 3d metals, HSE06 missed the measured gap, mostly an edge of absorption, by 0.7 eV on average, and was usually too wide.", "The remaining notes are on the crystal's structure and ground state.", "r²SCAN can choose the wrong magnetic order, or give one to a crystal that really has none."], "caution": "Some of these results are doubtful; see the notes after them.", "structure": {"cell": {"a": 6.545, "b": 11.495, "c": 7.257, "beta": 107.71}, "sites": [["Na", "2a", 0, 0, 0], ["Na", "4g", 0, 0.3361, 0], ["Hf", "2d", 0, 0.5, 0.5], ["V", "4h", 0, 0.1721, 0.5], ["Se", "4i", 0.2311, 0, 0.7106], ["Se", "8j", 0.2422, 0.3323, 0.7167]], "relaxed_in": "r²SCAN", "starting_structure": "a calculated one from the Alexandria database"}, "values": {"refractive_index_at_long_wavelengths": 2.75, "electronic_permittivity": 7.55, "refractive_index_at_589_nm": 2.63, "refractive_index_at_589_nm_by_polarisation": {"at 29° from a": 2.42, "nearly perpendicular to the ab plane": 2.52, "at 30° from b": 2.92}, "birefringence_at_long_wavelengths": 0.699, "birefringence_at_589_nm": 0.493, "abbe_number": null, "onset_of_direct_absorption_at_1_per_μm_eV": 1.29, "onset_above_band_gap_eV": 0.05, "onset_of_direct_absorption_at_10_per_μm_eV": 1.36, "direct_absorption_at_589_nm_per_μm": 0.34, "efficiency_of_an_ideal_solar_cell_0.5_μm_thick_by_direct_absorption_percent": 24.2}, "ground_state": {"method": "r²SCAN", "program": "dft", "energy_above_hull_meV_per_atom": 0, "magnetic_order": "antiferromagnetic", "kind_of_order_is_decided_in_this_method": false}, "notes_on_the_results": {"notes": ["Every transition is moved up by 0.85 eV, which makes the least direct gap 1.29 eV, as in HSE06. The band gap in HSE06 is 1.25 eV, and without phonons nothing is absorbed between the two.", "The transition across r²SCAN's least direct gap is weak: its Kane energy 2|p|²/m is 0.05 eV, as a mean over polarisations. No transition at that point up to 3.0 eV higher has a mean Kane energy of 1 eV. But absorption is strong just above that gap, so the transition across the least direct gap doesn't describe the edge.", "The polarisations' onsets lie close together: their spread, from where one reaches 1 per μm to where all do, is 0.06 eV.", "Up to 8 eV, the mean ε₂, smoothed by 0.1 eV, has peaks of 5.8 at 1.5 eV, 5.1 at 3.1 eV, 7.5 at 4.5 eV and 8.3 at 5.3 eV.", "Light of 589 nm lies above the direct gap, so the index there is the real part of a complex one, which we haven't tested and which can change fast with the wavelength. The mean index rises by 0.7336 from 656 to 486 nm, for an Abbe number of 2.2, which doesn't count, since the crystal absorbs at or near those wavelengths.", "Sunlight (AM1.5G) offers 37.7 mA/cm² above the band gap of 1.25 eV, of which a film 500 nm thick on a mirror, with no reflection at its front, absorbs 27.9. With only the radiative loss of a perfect absorber with that gap, a film's efficiency would be 24.2%. That is as uncertain as the absorption near the edge.", "The shift exceeds the gap that it corrects, so the strength of the absorption near the edge is uncertain. Where that absorption is strong, the index is uncertain too, even at long wavelengths. In a magnet one shift for all transitions is crude, and those within an ion's own shell, which colour many such crystals, are missing. Its magnetic order, with its orbitals, has less symmetry than the given structure, and so adds to any difference between polarisations. Domains, or warmth, would average that part out.", "The remaining notes are on the crystal's structure and ground state.", "In its magnetic order, a distortion strains the crystal by up to 0.9% and shifts atoms by up to 0.10 Å, which is averaged out in the structure that is given.", "Without a U, the gap in r²SCAN of a compound with moments on an open d shell can be several times too narrow."]}, "run_times": {"this_property": ["HSE06 single point with band energies, 2 runs (24 atoms, 18 k-points, bands at 6 k-points, spin-polarised): 2.1 to 4.5 min each on 32 vCPUs (Intel Xeon).", "PBEsol+U single point, 2 runs (24 atoms, 6 k-points, spin-polarised): 19 to 20 s each on 4 vCPUs (Intel Xeon).", "PBEsol+U search for the lowest filling of the orbitals (24 atoms, 6 k-points, spin-polarised, light settings): 8.9 min on 4 vCPUs (Intel Xeon).", "r²SCAN single point with independent-particle optics (24 atoms, 96 k-points, 303 bands, k·p interpolation between the k-points, spin-polarised): 3.4 min on 16 vCPUs (AMD EPYC).", "r²SCAN single point with independent-particle optics (24 atoms, 96 k-points, 1 k-point for the optics, 60 empty bands, spin-polarised): 6.3 min on 16 vCPUs (Intel Xeon).", "Together these used 6.8 vCPU-hours."]}}